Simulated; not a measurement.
{"formula": "Y3CuSi2", "space_group": "Pnma", "property": "orbital make-up of the electronic states", "method": {"name": "r²SCAN, with Löwdin's projections of the states", "program": "our DFT code", "known_error": "In our tests on 61 crystals, our DFT code and VASP agreed within 0.05 eV on a centre and 1 point on a share nine times in ten, but another choice of orbitals often changes a share by 10 to 60% of itself, and typically moves a centre by 0.1 eV, or by 0.3 for an early metal's d and 0.7 for a metal's p."}, "notes": ["Our DFT code projects the states on free atoms' orbitals, made orthogonal by Löwdin's method, and our own script averages over energy, so counts and shares are approximate.", "A shell's centre is the mean energy of the middle 80% of its filled states, over all its element's atoms, and its marks are the means around their 10% and 90% points. Its count includes its share of the bonds, so a formally empty shell has one too.", "Energies are from the Fermi level, and states are counted down to −12 eV, or −17 for Y 4d and Si 3p. A shell may have gaps between its marks, so its centre is a mean and needn't be a level. Weight in a distant band can pull a mark far out, and the centre too.", "Densities of states are of both spins, and are converged to about 5%, except beside narrow peaks and in dips. Those at the Fermi level are averaged over about 0.1 eV, so beside a steep edge they take in its tail.", "The rest of the states lies in shells that aren't named, such as most elements' outer s, or in no orbital, as between the atoms. Most metals' empty p shells aren't projected on, so their neighbours' counts and shares take in part of that weight.", "The d shell of Y is wide enough to take in part of the neighbours' states, so its weight in the filled states and at the Fermi level can be too high."], "structure": {"cell": {"a": 11.273, "b": 4.149, "c": 11.461}, "sites": [["Y", "4c", 0.0609, 0.25, 0.1227], ["Y", "4c", 0.2086, 0.25, 0.8031], ["Y", "4c", 0.3784, 0.25, 0.0607], ["Cu", "4c", 0.1324, 0.25, 0.3631], ["Si", "4c", 0.3066, 0.25, 0.4928], ["Si", "4c", 0.4738, 0.25, 0.8161]], "relaxed_in": "r²SCAN", "starting_structure": "a calculated one from the Alexandria database"}, "values": {"filled_shells": {"Y 4d": {"electrons_per_atom": 2.0, "centre_eV": -1.94, "lower_mark_eV": -6.1, "upper_mark_eV": -0.2}, "Cu 3d": {"electrons_per_atom": 9.6, "centre_eV": -3.62, "lower_mark_eV": -4.1, "upper_mark_eV": -2.6}, "Si 3p": {"electrons_per_atom": 3.3, "centre_eV": -2.19, "lower_mark_eV": -4.2, "upper_mark_eV": -0.9}}, "states_at_the_fermi_level_per_eV_per_atom": 0.59, "mean_states_per_eV_per_atom_in_ranges_from_the_fermi_level": {"−1.5 to 0 eV": 0.67, "−0.3 to 0 eV": 0.74, "0 to 0.3 eV": 0.51, "0 to 1.5 eV": 0.58}, "shares_at_the_fermi_level_percent": {"Y 4d": 72, "Si 3p": 12, "Cu 3d": 3, "the rest": 14}, "states_at_the_fermi_level_per_eV_per_atom_of_its_element": {"Y 4d": 0.85, "Cu 3d": 0.099, "Si 3p": 0.2}}, "ground_state": {"method": "r²SCAN", "program": "our DFT code", "energy_above_hull_meV_per_atom": 0, "magnetic_order": "none"}, "notes_on_the_results": {"notes": ["Within 1.5 eV of the Fermi level the density of states, per eV and atom and averaged over about 0.1 eV, is highest (0.96) at −1.35 eV. It stays above half of that from −2.08 to −0.83 eV, which reaches beyond those 1.5 eV. Within 1.5 eV of the Fermi level it is lowest (0.22) at −0.55 eV."]}, "run_times": {"this_property": ["Our DFT code, r²SCAN single point with density of states (24 atoms, 108 k-points, 576-point k-mesh for the density of states): 92 s on 16 vCPUs (AMD EPYC)."]}}